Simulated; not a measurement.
{"molecule": "SiI(NMe2)", "what": "The cross section and rate for the ionisation of (dimethylamido)iodosilicon by electrons, with its polarisability, in the gas", "formula": "C2H6INSi", "ligands": {"NMe2": "dimethylamido"}, "about": "Each species is calculated as one molecule in vacuum, in its lowest form found. Molecules are chosen to fill series, and some have never been made.", "series": ["The ions of Si(NMe2)X, in the gas", "The ions of SiIX, in the gas", "The ions of SiI₂₋ₙ(NMe2)ₙ, in the gas", "The ions of SiI(NMe2)ₙ, in the gas"], "method": {"structure": "The lowest form found of the neutral, a singlet, from starts that the learned potential OrbMol-v2 proposed. It was relaxed in ωB97X-D3(BJ), in PySCF.", "cross_section": "The binary-encounter-Bethe (BEB) model of Kim and Rudd (Phys. Rev. A 50, 3954), a formula with no fitted constant, on the binding and kinetic energies of Hartree–Fock orbitals from PySCF 2.15.1. Those are in def2-TZVP. The level with the largest share (94%) of the orbital that ωB97X-D3(BJ)'s ion lacks is moved to ωB97M-V's vertical ionisation energy, as is any that lies above that, and the others keep Hartree–Fock's energies, which are often too deep. The rates depend strongly on those levels, so they're rougher than the peak. It's the total over all the ions that a collision gives, but leaves out excitation followed by autoionisation. Orbitals of like energies are listed together. Atoms beyond Ne have that basis uncontracted, and SBKJC core potentials, after Huo and Kim (Chem. Phys. Lett. 319, 576). Ionisation from those cores is left out.", "on_G₀W₀'s_levels": "The same sum, on ωB97X-D3(BJ)'s orbitals in that basis, with their binding energies from PySCF's G₀W₀ (density-fitted, by analytic continuation), and with no level moved. Each estimates a band of the photoelectron spectrum, without spin–orbit coupling, though beyond about 20 eV a real band often breaks up into satellites. Levels that DFT puts deeper than 40 eV only keep DFT's energies, and are marked so. A level's make-up is Löwdin's, in the free atoms' orbitals.", "dipole_and_polarisability": "ωB97M-V without its VV10 term, in PySCF, with all electrons in x2c-TZVPPall and diffuse functions. The polarisability is the electronic part alone, from the dipole in small static fields."}, "checks_against_measurements": ["On 13 measured peak cross sections of main-group molecules (etchants, CO2 and halides of Si, Ga, Ge and Sn), BEB on Hartree–Fock's levels is off by a mean of 1.54 Å² (20.6%), and it misses the limits that were set beforehand (20% in values, 50% in their differences, and 85% of those with the right sign). Its mean signed error is -9.8%, and its largest is 3.71 Å². Its differences between related molecules are 38% off, and 10 of the 11 that are clearly not zero have the right sign. On those 13, BEB on G₀W₀'s levels is off by 22.7%, and misses the limits too. On 7 more (alcohols, oxides of nitrogen and C2H2), which are too few to judge, the two are off by 12.5% and 20.6%, or 16.1% and 19.5% with a rough value for SiMe4.", "The rates, and the cross sections away from the peak, aren't checked.", "On 240 measured photoelectron bands up to 20 eV, of 50 small closed-shell molecules with no metal (matched in order), G₀W₀ is off by a mean of 0.24 eV (1.6%) and at most 1.0 eV, which passes the limit of 3% that was set beforehand. On 58 measured first bands of closed shells, many with heavy atoms, G₀W₀ is off by a mean of 0.15 eV (1.3%) and at most 0.5 eV, which passes the limit of 3% that was set beforehand. Radicals' aren't checked.", "On 16 measured polarisabilities (of hydrides, halides, three metallocenes and OsO4), ωB97M-V is off by a mean of 0.31 Å³ (3.6%), which passes the limit of 6% that was set beforehand, as do its trends. It had no case like this one, so this counts as unchecked."], "vertical_ionisation_energy_eV": {"ωB97M-V": 8.6, "PBE0-D3(BJ)": 8.43, "r²SCAN-D4": 8.32, "B2GP-PLYP-D3(BJ)": 8.46, "CCSD(T)": 8.55}, "Hartree–Fock_orbitals_[binding_eV,kinetic_eV,electrons]": [[8.8, 14.9, 2, "moved to the ionisation energy"], [9.8, 19.2, 2], [10.1, 13.9, 2], [11.0, 30.3, 2], [12.8, 23.7, 2], [14.6, 33.3, 2], [15.3, 27.8, 2], [15.5, 24.1, 2], [17.1, 34.0, 2], [17.6, 26.3, 2], [19.0, 29.3, 2], [23.7, 25.7, 2], [24.4, 21.6, 2], [26.5, 36.9, 2], [33.4, 46.6, 2], [306.6, 435.9, 4], [424.0, 601.9, 2]], "BEB_cross_section_Å²": {"10 eV": 0.438, "12 eV": 1.86, "15 eV": 4.08, "20 eV": 7.71, "30 eV": 12.5, "50 eV": 15.7, "70 eV": 16.0, "100 eV": 15.1, "200 eV": 11.4, "500 eV": 6.46, "1000 eV": 3.86}, "its_peak": {"eV": 63, "Å²": 16.1}, "BEB_rate_coefficient_for_Maxwellian_electrons_m³_per_s": {"kT = 2 eV": {"value": 8.6e-16, "with_the_methods'_highest_and_lowest_ionisation_energies": [8.6e-16, 9.6e-16]}, "kT = 3 eV": {"value": 5.6e-15, "with_the_methods'_highest_and_lowest_ionisation_energies": [5.6e-15, 6e-15]}, "kT = 5 eV": {"value": 3e-14, "with_the_methods'_highest_and_lowest_ionisation_energies": [3e-14, 3.1e-14]}, "kT = 10 eV": {"value": 1.3e-13, "with_the_methods'_highest_and_lowest_ionisation_energies": [1.3e-13, 1.4e-13]}}, "on_G₀W₀'s_levels": {"G₀W₀_levels_[binding_eV,kinetic_eV,electrons,make-up]": [[8.7, 15.9, 2, "38% I 5p, 30% Si 3p"], [9.3, 25.5, 2, "58% I 5p, 31% N 2p"], [9.7, 14.3, 2, "84% I 5p"], [10.3, 24.5, 2, "36% I 5p, 31% N 2p"], [12.1, 27.0, 2, "33% I 5p, 20% N 2p"], [13.8, 33.5, 2, "52% C 2p, 33% H 1s"], [14.5, 22.4, 2, "35% C 2p, 22% H 1s"], [14.5, 28.4, 2, "59% C 2p, 38% H 1s"], [15.9, 35.0, 2, "45% C 2p, 30% N 2p"], [16.2, 26.6, 2, "50% C 2p, 24% H 1s"], [17.3, 29.2, 2, "30% C 2p, 30% N 2p"], [21.0, 12.7, 2, "72% I 5s"], [21.1, 35.7, 2, "26% H 1s, 22% C 2s"], [23.5, 37.7, 2, "46% C 2s, 30% H 1s"], [28.4, 47.2, 2, "46% N 2s, 23% C 2s"], [280.6, 435.5, 4, "99% C 1s", "DFT's"], [392.9, 601.4, 2, "100% N 1s", "DFT's"]], "BEB_cross_section_Å²": {"10 eV": 0.522, "12 eV": 2.09, "15 eV": 4.58, "20 eV": 8.64, "30 eV": 13.9, "50 eV": 17.3, "70 eV": 17.5, "100 eV": 16.4, "200 eV": 12.4, "500 eV": 6.97, "1000 eV": 4.15}, "its_peak": {"eV": 62, "Å²": 17.6}, "BEB_rate_coefficient_for_Maxwellian_electrons_m³_per_s": {"kT = 2 eV": 9.6e-16, "kT = 3 eV": 6.3e-15, "kT = 5 eV": 3.4e-14, "kT = 10 eV": 1.5e-13}, "agreement": "Its first level, at 8.74 eV, is 1% above ωB97M-V's vertical ionisation energy without its spin–orbit shift. Its peak is 10% above that on Hartree–Fock's levels, and its rate at kT = 3 eV is 12% above theirs."}, "in_ωB97M-V": {"dipole_moment_D": 3.42, "mean_polarisability_Å³": 15.4}, "atoms_in_ωB97X-D3(BJ)_Å": "Si 0.000 0.000 0.000; I 2.376 -0.584 0.445; C -0.432 -2.530 1.346; N -0.852 -1.315 0.669; C -2.308 -1.235 0.553; H 0.652 -2.571 1.424; H -0.781 -3.410 0.794; H -0.861 -2.569 2.353; H -2.775 -1.245 1.544; H -2.599 -0.313 0.044; H -2.695 -2.083 -0.021", "run_times": ["ωB97X-D3(BJ) relaxations of a neutral species, with its vibrations, and its single points in four functionals and with spin–orbit coupling, and its ions at that structure, its Hartree–Fock orbitals and its dipole in small fields, in PySCF (11 atoms): 507 s on 8 vCPUs (AMD EPYC).", "ωB97X-D3(BJ) single points of a neutral and its cation, with the neutral's Hartree–Fock orbitals and G0W0 levels, in PySCF (11 atoms): 81 s on 4 vCPUs (Intel Xeon)."]}